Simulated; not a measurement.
{"formula": "Ca4Ta2O9", "space_group": "P2_1/c", "property": "point defect", "of": {"defect": "Ta vacancy", "site": ["Ta", "4e", 0.174, 0.5079, 0.3358]}, "method": {"name": "r²SCAN supercell at one k-point, searched from several starting structures in PBEsol, corrected for its size, and set against HSE06's band edges", "program": "VASP 6.6.1, with our DFT code for the band edges and the permittivity, and pydefect 0.10.1 for the correction"}, "notes": ["The remaining notes are on the crystal's structure and ground state.", "In a wide-gap oxide of Ti, V, Nb, Ta, Mo or W, the gap in r²SCAN is typically 0 to 15% below the measured edge of absorption, by our tests."], "caution": "Some of these results are doubtful; see the notes after them.", "values": {"host_band_gap_eV": 5.58, "stable_charges": null, "transition_levels": [{"charges": "+3/+2", "above_valence_band_eV": 0.72, "below_conduction_band_eV": 4.86}, {"charges": "+2/+1", "above_valence_band_eV": null, "below_conduction_band_eV": null}, {"charges": "+1/0", "above_valence_band_eV": null, "below_conduction_band_eV": null}, {"charges": "0/-1", "above_valence_band_eV": 1.59, "below_conduction_band_eV": 3.98}, {"charges": "-1/-3", "above_valence_band_eV": 2.52, "below_conduction_band_eV": 3.06}, {"charges": "-3/-5", "above_valence_band_eV": 3.07, "below_conduction_band_eV": 2.51}], "formation_energy_with_fermi_level_at_valence_band_top_eV": {"+3": 2.58, "+2": 3.3, "+1": null, "0": 5.94, "-1": 7.54, "-2": 10.38, "-3": 12.58, "-4": 15.95, "-5": 18.71}, "formation_energy_with_fermi_level_in_mid_gap_eV": 4.22, "growth_for_these_energies": {"favours_the_defect": "most", "chemical_potentials_from_elements_at_0_K_eV": {"Ta": -9.44}, "in_equilibrium_with": ["O₂ gas at 1000 K and 1 bar", "solid CaO from the Materials Project"]}, "opposite_growth": {"chemical_potentials_from_elements_at_0_K_eV": {"Ta": 0.0}, "in_equilibrium_with": ["elemental Ta"], "adds_to_formation_energy_eV": 9.44}, "unpaired_electrons": {"+3": 2, "+2": 1, "+1": 0, "0": 1, "-1": 0, "-3": 0, "-5": 0}, "capture_of_a_carrier": {"charge_before": -4, "captures": "electron", "zero_phonon_line_eV": 2.82, "relaxation_energy_eV": 0.98, "mean_phonon_energy_meV": 54, "huang_rhys_factor": 18.2, "classical_barrier_to_nonradiative_capture_eV": 0.86, "emission_peak_if_radiative_eV": 1.84, "emission_width_at_300_K_eV": 0.61}}, "structure": {"cell": {"a": 9.807, "b": 5.519, "c": 17.046, "beta": 124.04}, "sites": [["Ca", "2a", 0, 0, 0], ["Ca", "2d", 0.5, 0, 0.5], ["Ca", "4e", 0.0463, 0.0196, 0.395], ["Ca", "4e", 0.2855, 0.5033, 0.7709], ["Ca", "4e", 0.3773, 0.0183, 0.0715], ["Ta", "4e", 0.174, 0.5079, 0.3358], ["Ta", "4e", 0.3322, 0.5105, 0.1641], ["O", "4e", 0.0458, 0.699, 0.7498], ["O", "4e", 0.1226, 0.6154, 0.4238], ["O", "4e", 0.172, 0.1702, 0.5533], ["O", "4e", 0.1979, 0.7039, 0.6293], ["O", "4e", 0.2236, 0.0923, 0.735], ["O", "4e", 0.2638, 0.2103, 0.4038], ["O", "4e", 0.378, 0.6783, 0.3987], ["O", "4e", 0.4434, 0.6183, 0.1069], ["O", "4e", 0.48, 0.2089, 0.2176]], "relaxed_in": "r²SCAN", "starting_structure": "a calculated one from the Materials Project"}, "ground_state": {"method": "r²SCAN", "program": "our DFT code", "energy_above_hull_meV_per_atom": 0, "magnetic_order": "none"}, "notes_on_the_results": {"notes": ["Charges from +3 to −5 were calculated, in a supercell of 120 atoms whose images lie 11.0 Å apart. There, at one mean-value k-point, away from Γ, VASP relaxed 90 defect structures with PBEsol, and then, with r²SCAN, the best at each charge that the defect held. A relaxation stops, often at its first step in the second functional, once it is predicted to gain under 4 meV more in the first or 8 meV in the second, and that gain is counted. One that runs out of steps may have up to 50 meV left. The size correction (after Kumagai and Oba) uses a static permittivity of 19 to 36 by axis. Of two sites it is on the one that is lowest at a charge of −5, by 0.11 eV in PBEsol. Its other charges were started only there, and on another site its levels may differ.", "Aligned by the mean electrostatic potential, HSE06's valence-band top lies 0.74 eV below r²SCAN's, and its conduction-band bottom 0.34 eV above r²SCAN's, whose gap is 4.50 eV with the supercell's settings. These values leave out spin–orbit coupling, which narrows the ground state's gap by 0.05 eV. Unless it is said below, a deep level stays put while those edges move, so its depth changes by that edge's shift.", "The level (−1/−3) takes more than one electron at once (negative U), and there the charge −2 lies 0.31 eV higher. The level (−3/−5) takes more than one electron at once (negative U), and there the charge −4 lies 0.30 eV higher.", "At a charge of −5, one Ca atom nearby moves 1.1 Å towards the site, and then has 5 O at 2.15 to 2.59 Å, while one other Ca atom moves 0.6 Å towards the site. At a charge of −3, one Ca atom nearby moves 1.6 Å towards the site, and then has 5 O at 2.21 to 2.55 Å, and two O have formed a bond of 1.49 Å. At a charge of −1, one O atom nearby moves 1.5 Å, and then has 2 O at 1.46 Å. At a charge of 0, with one unpaired electron and 89% of the atoms' spin on three O, one O atom nearby moves 1.6 Å, and then has 2 O at 1.36 Å. At a charge of +2, with one unpaired electron and 88% of the atoms' spin on three O, one O atom nearby moves 1.8 Å, and then has 1 O at 1.50 Å, while one other O atom moves 1.8 Å towards the site, and 5 atoms have between them formed 3 O–O bonds of 1.37 to 1.50 Å.", "At a charge of +1 it or the atoms near it can rearrange, but the best such structure that was found misses being stable by 0.51 eV where it comes nearest: one O atom nearby moves 1.4 Å, and then has 1 O at 1.40 Å, while one other O atom moves 1.0 Å, and 4 atoms have between them formed 2 O–O bonds of 1.39 Å.", "At a charge of −4 the defect can capture an electron from the conduction-band bottom, which frees 2.82 eV. The atoms then move, by 2.8 amu^½ Å in mass-weighted distance, and give 0.98 eV to phonons, so the emission peaks at 1.84 eV. Of that relaxation, 0.23 eV is the correction for the cell's size, mostly for the ions' polarisation beyond it. The motion and its forces are only those within the cell. By the forces that set off that motion, the phonons' mean energy is 54 meV, and so the Huang–Rhys factor is 18. That makes the band 0.54 eV wide at half its height in the cold, and 0.61 eV at 300 K. The two states' parabolas cross 0.86 eV up, which is the classical barrier to capture without light. Any error in HSE06's gap passes into these energies. This capture is at the level (−4/−5), 2.76 eV above the valence-band top and 2.82 eV below the conduction-band bottom. That isn't among the levels above, since the state at a charge of −4 misses being stable by 0.30 eV where it comes nearest. In that state, with one unpaired electron and 90% of the atoms' spin on two O, its 6 nearest O (at first 1.91 to 2.14 Å away) move by 0.1 to 0.3 Å outwards. Stiff modes rule the phonons' mean energy, so the Huang–Rhys factor is a lower bound. The electron is taken from its band's edge, though by this method it first traps itself in this crystal, by 0.35 eV, which would lower the zero-phonon line by as much. In our tests in GaN, this method's emission peaks were 0.15 to 0.9 eV too low.", "At a charge of −3 or above, the vacancy's holes can bond the anions around it in many ways. So further starting structures brought those anions together, or moved one towards the empty site. The most promising new structures, if any, were also relaxed in r²SCAN, and count where it finds them clearly lower. A still lower one isn't ruled out. At a charge of −5 the correction for the cell's size is 2.3 eV. It takes the charge as a point, and hasn't been tested here at so high a charge, so what rests on that state is less sure than usual.", "The closed shell at a charge of +1 came out unstable beside a stable open one, from whose structure it wasn't started. So a lower form or spin of it may have been missed, and its energy and levels aren't settled.", "These numbers aren't settled, and are only for information. The charges that came out stable are +3, +2, 0, −1, −3 and −5. With the Fermi level at the valence-band top, the formation energy came out at 5.13 eV at a charge of +1. Counted from the valence-band top, the runs put the level (+2/0) at 1.32 eV.", "O₂ is taken as no richer than at 1000 K and 1 bar, and all else is at 0 K. With the Fermi level less than 1.84 eV below the conduction-band bottom its energy is below zero, so it would form until it had pushed the Fermi level back.", "The size correction reaches 2.3 eV, so the energy at a charge of −5 is less sure. The level (+3/+2) lies inside r²SCAN's own valence band, and would leave the gap if it moved with that edge to HSE06's. By this method, the last hole at a charge of +3 is bound hardly more deeply, if at all, than one that traps itself in the perfect crystal, which gains 1.06 eV with its self-interaction avoided. So it may belong or pass to the host, and that charge may not be stable. Its structure at a charge of +3 isn't described here, and may differ by bonds that are broken or made. Only the nearest neighbours are listed, so longer bonds may be left out. In such a compound of Ta, HSE06's gap may be too wide as well as too narrow, and the levels' depths err with it. The edges' error also passes into the formation energies of charged states, and of those with a shallow or localised carrier."], "on_the_method": {"known_error": "This sort of defect wasn't checked systematically, but donors' levels deeper than 0.1 eV were 0.4 eV from measured ones on average, and anion vacancies' 0.6 eV; formation energies were 0.5 eV off for Schottky and Frenkel pairs, nearly all in halides, and a like calculation of neutral oxygen vacancies was 0.8 eV off."}}, "run_times": {"this_property": ["Our DFT code, r²SCAN single point (60 atoms, 16 k-points): 13 s on 16 vCPUs (AMD EPYC).", "Our DFT code, HSE06 single point with band energies (60 atoms, 8 k-points, bands at 3 k-points): 5.3 min on 32 vCPUs (AMD EPYC).", "Our DFT code, r²SCAN single point with band energies (60 atoms, 30 k-points, bands at 4 k-points): 22 s on 16 vCPUs (AMD EPYC).", "Our DFT code, r²SCAN DFPT Γ-point phonons, permittivity and Born charges with their ground state (60 atoms, 16 k-points, further k-points of its own for the field's response): 6.3 min on 16 vCPUs (AMD EPYC).", "pydefect, finite-size charge corrections, 102 runs: 2 to 5 s each on 4 vCPUs, summing to 4.3 min.", "Its runs, timed or not, include those on the perfect crystal, and any on an element, but not those behind its hull of competing phases."]}}